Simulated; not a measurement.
{"formula": "C5H9CdClN2S3", "space_group": "P-1", "property": "surface energy and band edges", "of": {"face": "(0 1 0)", "termination": "N, with Cl at 0.11 Å beneath it as cut"}, "method": {"name": "r²SCAN+rVV10 on a slab", "program": "dft"}, "notes": ["The cut parts a slightly buckled plane of atoms, and a face that ends in the whole plane can have very different values.", "The slab is bare and stoichiometric. A learned potential (PET-OMat) chose its cut and starting positions, from which r²SCAN+rVV10 relaxed it, with its middle held.", "The remaining notes are on the crystal's structure and ground state.", "The gap in r²SCAN+rVV10 is typically 20 to 30% too narrow, by our tests."], "caution": "Some of these results are doubtful; see the notes after them.", "values": {"surface_energy_J_per_m2": null, "ionisation_energy_eV": null, "electron_affinity_eV": null}, "structure": {"cell": {"a": 7.897, "b": 8.653, "c": 8.982, "alpha": 107.05, "beta": 106.66, "gamma": 95.46}, "sites": [["N", "2i", 0.0865, 0.4947, 0.3494], ["N", "2i", 0.301, 0.8607, 0.3948], ["H", "2i", 0.0351, 0.7001, 0.0993], ["H", "2i", 0.0066, 0.2213, 0.5969], ["H", "2i", 0.0672, 0.1268, 0.9191], ["H", "2i", 0.1215, 0.062, 0.6414], ["H", "2i", 0.1521, 0.3244, 0.0806], ["H", "2i", 0.2237, 0.2134, 0.5746], ["H", "2i", 0.3792, 0.1011, 0.9008], ["H", "2i", 0.5017, 0.2989, 0.0459], ["H", "2i", 0.5108, 0.2378, 0.8404], ["Cd", "2i", 0.3543, 0.6693, 0.522], ["C", "2i", 0.0253, 0.6223, 0.6885], ["C", "2i", 0.0902, 0.2602, 0.9484], ["C", "2i", 0.1366, 0.1891, 0.6431], ["C", "2i", 0.3179, 0.9674, 0.3412], ["C", "2i", 0.4278, 0.2289, 0.9169], ["S", "2i", 0.1835, 0.7846, 0.7473], ["S", "2i", 0.2406, 0.323, 0.8517], ["S", "2i", 0.3327, 0.1139, 0.263], ["Cl", "2i", 0.4953, 0.4811, 0.6899]], "relaxed_in": "r²SCAN+rVV10", "starting_structure": "a measured one from the Crystallography Open Database", "slab": {"atoms": 84, "thickness_A": 16.2, "surface_cell": {"a": 7.9, "b": 8.98, "gamma": 73.3}}}, "ground_state": {"method": "r²SCAN+rVV10", "program": "dft", "energy_above_hull_meV_per_atom": 226, "magnetic_order": "none"}, "notes_on_the_results": {"notes": ["More than 3.5 Å below the face, neighbouring atoms move 0.5 Å against each other as the slab relaxes, so it may no longer be a piece of this crystal. So its figures are unreliable, and none is given as a value.", "The cut breaks 2.9 Cd–Cl (2.64 Å) and 2.9 N–Cd (2.30 Å) bonds per nm², besides 2.9 H–Cl (2.56 Å) contacts, for the two new faces together.", "The remaining notes are on the crystal's structure and ground state.", "Its volume ends 6% smaller than in the measured structure from which it began. The calculation leaves out thermal and zero-point expansion."], "on_the_method": {"known_error": "None applies, since it gives no value."}}, "run_times": {"this_property": ["The learned potential PET-OMat, first guess at the structure, which DFT may not use (42 atoms): 14 s on 4 vCPUs (AMD EPYC).", "The learned potential PET-OMat, screening and relaxations of candidate slabs, 3 runs (at most 128 atoms): from 2.7 min (1 face) to 19 min (13 faces) on 16 vCPUs, summing to 25 min.", "r²SCAN+rVV10 relaxation in a fixed cell, 7 runs (cell with vacuum): from 47 s (84 atoms, 6 k-points, 7 steps) to 3.4 min (126 atoms, 6 k-points, 14 steps) on 16 vCPUs (Intel Xeon), summing to 12 min.", "r²SCAN+rVV10 single point, 13 runs: from 8 s (42 atoms, 20 k-points) to 73 s (210 atoms, 4 k-points, cell with vacuum) on 16 vCPUs (Intel Xeon), summing to 5.9 min.", "r²SCAN+rVV10 single point with band energies, 4 runs: from 8 s (42 atoms, 18 k-points, bands at 1 k-point) to 2.2 min (210 atoms, 4 k-points, bands at 14 k-points, cell with vacuum) on 16 vCPUs (Intel Xeon), summing to 5.5 min.", "HSE06 single point (42 atoms, 18 k-points): 22 s on 32 vCPUs (Intel Xeon).", "HSE06 single point, 3 runs (4 k-points, cell with vacuum): from 77 s (84 atoms) to 3.3 min (126 atoms) on 16 vCPUs (Intel Xeon), summing to 6.5 min.", "Together these used 15 vCPU-hours.", "These runs were for 4 cuts of its faces together."]}}